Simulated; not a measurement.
{"formula": "V2O5", "space_group": "C2/m", "property": "large polarons", "method": {"name": "r²SCAN+rVV10, by Fröhlich's model and Feynman's solution of it, from the band masses, the Born charges and the vibrations at Γ, with the response to a field in r²SCAN", "program": "dft", "known_error": "In our tests on six simple semiconductors and halides, the electrons' coupling lay within 20% of the value that follows from measurements in five (listed by Devreese, arXiv:cond-mat/0004497) and was half of it in CuCl (whose measured phonon we took from memory), and holes, edges of d or f bands and compounds of Pb, Bi or Po weren't tested."}, "notes": ["Masses are in electron masses, at the polar phonons' energy from each band edge, and α is the Fröhlich coupling. The model leaves out short-range forces, which can trap a carrier whatever its α.", "Here k is in the reciprocal vectors of the cell that is given.", "The remaining notes are on the crystal's structure and ground state.", "The gap in r²SCAN+rVV10 is typically 20 to 30% too narrow, by our tests."], "caution": "The crystal's structure or ground state is in some doubt; see the notes after the results.", "structure": {"cell": {"a": 11.509, "b": 3.539, "c": 4.241, "beta": 90.38}, "sites": [["V", "4i", 0.1483, 0, 0.1091], ["O", "2a", 0, 0, 0], ["O", "4i", 0.1467, 0, 0.4811], ["O", "4i", 0.3186, 0, 0.9988]], "relaxed_in": "r²SCAN+rVV10", "starting_structure": "a calculated one from the Materials Project"}, "values": {"electron_frohlich_coupling": 2.55, "electron_polaron_binding_meV": 242, "electron_polaron_mass_m_e": 5.3, "hole_frohlich_coupling": 3.01, "hole_polaron_binding_meV": 294, "hole_polaron_mass_m_e": 7.1, "mean_longitudinal_polar_phonon_meV": 92}, "ground_state": {"method": "r²SCAN+rVV10", "program": "dft", "energy_above_hull_meV_per_atom": 15, "magnetic_order": "none"}, "notes_on_the_results": {"notes": ["ε∞ is 5.29 and ε₀ is 17.5, and 1/ε∞ − 1/ε₀, as a mean over directions, is 0.125. The longitudinal polar modes that screen most lie between 57 and 133 meV.", "Electrons, at the zone-boundary point k = (1, 0, 0): the conductivity mass is 2.8, and α uses ⟨√m⟩² = 2.8. Summed over the polar modes, α is 2.55, and with a mean phonon of 92 meV the length √(ħ/2mω) is 3.9 Å. The polaron is bound by 242 meV, and its mass is 5.3. With the band's anisotropy, the coupling adds to the polaron's mass, to first order, as α = 3.10 would in a round band. By direction and band, the masses run from about 1.2 to 7.3 or more, so one mass stands for them only roughly. So heavy a carrier, with so short a length, may really be a small polaron, which this model doesn't describe.", "Holes, at the zone-boundary point k = (1, 0, −0.5): the conductivity mass is 2.6, and α uses ⟨√m⟩² = 3.8. Summed over the polar modes, α is 3.01, and with a mean phonon of 94 meV the length √(ħ/2mω) is 3.3 Å. The polaron is bound by 294 meV, and its mass is 7.1. With the band's anisotropy, the coupling adds to the polaron's mass, to first order, as α = 4.71 would in a round band. By direction and band, the masses run from about 0.82 to 24 or more, so one mass stands for them only roughly. So heavy a carrier, with so short a length, may really be a small polaron, which this model doesn't describe. Many carriers would lie further from the edge than the band was followed, so the conductivity mass and the polaron's mass are rough. Another valley at the zone-boundary point k = (0.5, 0.5, −0.5), 0.05 eV further from the gap, is left out.", "Each band within 0.12 eV of an edge is calculated out to 0.4 Å⁻¹ from it, and interpolated smoothly between the calculated directions. The conductivity mass is from the carriers' mean squared speed in those bands, by Boltzmann's weights. Their kT is set to two fifths of the phonons' energy, so that a parabolic band's current would be carried at that energy.", "For the coupling and the range of masses, a band is taken as a parabola in each direction, which understates α and the polaron's mass where it flattens further out. Where it doesn't reach the phonons' energy, the parabola is fitted where it comes nearest to that, and is rough. In the coupling, a split-off band counts by its Boltzmann factor at 300 K, or is left out if it's over 0.04 eV away and flat in some direction. A polaron's mass is the conductivity mass times the factor that Feynman's whole solution gives for the ellipsoid that best fits its band.", "The remaining notes are on the crystal's structure and ground state.", "The crystal's relaxation began in space group P-1 with 14 atoms in the primitive cell, and ended within 0.03 Å of the higher symmetry of space group C2/m.", "The crystal lies 15 meV per atom above another structure of this formula, one from our own calculations in space group P4/n."]}, "run_times": {"this_property": ["r²SCAN+rVV10 finite-difference Γ-point phonons with their ground state (7 atoms, 200 k-points): 24 s on 16 vCPUs (AMD EPYC).", "r²SCAN DFPT permittivity and Born charges with their ground state (7 atoms, 200 k-points, further k-points of its own for the field's response): 8 s on 16 vCPUs (AMD EPYC).", "r²SCAN+rVV10 single point with band energies, 5 runs (7 atoms, 120 k-points): from 5 s (bands at 7 k-points) to 9 s (bands at 98 k-points) on 4 vCPUs (AMD EPYC), summing to 35 s.", "Together these used 11 vCPU-minutes."]}}